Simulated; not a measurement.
{"formula": "SrCo(PO4)2", "space_group": "R-3", "property": "magnetic ground state among collinear orders", "method": {"name": "r²SCAN+U (U = 2.3 eV on Co)", "program": "dft", "known_error": "On oxides and halides with a U in our tests, it told rightly whether a magnet has a net moment or is an antiferromagnet in 158 of 184, missed measured ordered moments by 0.3 μB on average, and gave an order to 10 of 11 that really have none. Its competing phases and elements may have used any of our builds. Put on one zero, their energies agreed within 0.13 meV per atom in nine of ten, but about one magnetic run in fifty ended in another state."}, "notes": ["The moments are spins alone, and a site's is that within a sphere whose radius is about 0.4 of its atom's shortest bond.", "In our tests on oxides, the gap in r²SCAN with a U missed measured ones by 0.5 eV on average, and was about as often too wide as too narrow.", "The nearest spins form triangles, whose three spins can't all be opposed. So a non-collinear order, which this search leaves out, may be lower."], "caution": "Some of these results are doubtful; see the notes after them.", "values": {"magnetic_order": "antiferromagnetic", "kind_of_order_is_decided_in_this_method": true, "net_moment_μB_per_formula_unit": 0.0, "site_moments_μB": {"Co": [0.97, -0.97]}, "list_of_orders": [{"order": "the ground state's order (spins opposed in 2/3 of the Co–Co pairs at 4.65 Å and 1/3 at 7.70 Å)", "energy_meV_per_magnetic_atom": -3.7}, {"order": "spins opposed in 2/3 of the Co–Co pairs at 4.65 Å and 2/3 at 7.70 Å", "energy_meV_per_magnetic_atom": -3.7}, {"order": "spins opposed in none of the Co–Co pairs at 4.65 Å and all at 7.70 Å", "energy_meV_per_magnetic_atom": 0.0}, {"order": "parallel spins", "energy_meV_per_magnetic_atom": 0}]}, "structure": {"cell": {"a": 4.648, "c": 21.662}, "sites": [["Sr", "3a", 0, 0, 0], ["Co", "3b", 0, 0, 0.5], ["P", "6c", 0, 0, 0.2385], ["O", "6c", 0, 0, 0.3086], ["O", "18f", 0.0034, 0.3615, 0.8843]], "relaxed_in": "r²SCAN+U (U = 2.3 eV on Co)", "starting_structure": "a calculated one from the Alexandria database"}, "ground_state": {"method": "r²SCAN+U", "program": "dft", "energy_above_hull_meV_per_atom": 117}, "notes_on_the_results": {"notes": ["By their coarse meshes of k-points, the list's energies can be several meV off.", "Spins are opposed in 2/3 of the Co–Co pairs at 4.65 Å. The spins form alternating (101) layers, 4.0 Å apart.", "This is the lowest state found from nine collinear starts. The list's distances and energies, per Co, are from rougher runs with fewer k-points, on the structure relaxed from parallel spins. With the full k-points, and relaxed only where that promised a gain, this state lies 3.7 meV per Co below parallel spins. Relaxing this order promised next to no gain, so its structure is the one to which the parallel start relaxed. The list leaves out the state without moments, which lies at +356.", "The electrons with a U may settle in several states, and this is the lowest that a search found in this cell. With parallel spins, the high-spin state, with moments of up to 3.2 μB, lies 44 meV per atom higher."]}}